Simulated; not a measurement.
{"formula": "SrO", "space_group": "Fm-3m", "property": "doping limits", "method": {"name": "r²SCAN supercells of the charged native defects, at one k-point, corrected for their size, and set against HSE06's band edges", "program": "VASP 6.6.1, with our DFT code for the band edges and the permittivity, and pydefect 0.10.1 for the correction", "known_error": "Where two crystals' limits differed by 0.75 eV or more, the one with the lower value had reached the higher measured carrier density in 26 of 26 p-type pairs, mostly against three oxides, and 36 of 47 n-type ones, and in wide gaps the limits can be too hopeful by 0.7 eV or more."}, "notes": ["The limits are from vacancies of Sr and O; interstitial Sr and O; the antisites O on Sr and Sr on O. Net charges are in brackets, with any spin. With its electrons paired, each is taken at its usual charges, or, if it has none, at growing charges of both signs, up to one that is too great for it, and beyond 4 only as far as its ions' full charges lead. Unpaired electrons are tried where one of those states has a level for them. A listed state needn't be the defect's stable one anywhere in the gap, and at a high charge may include carriers that the host traps beside it. The supercell has 54 atoms, and its images lie 10.9 Å apart. There, at one mean-value k-point, away from Γ, VASP relaxed 29 defect structures with PBEsol, and then, with r²SCAN, each defect's best at each charge that it held. A relaxation stops, often at its first step in the second functional, once it is predicted to gain under 4 meV more in the first or 8 meV in the second, and that gain is counted. One that runs out of steps may have up to 50 meV left. The size correction (after Kumagai and Oba) uses a static permittivity of 17.0.", "A limit is the Fermi level at which the first of these native defects costs nothing, and says nothing of whether a dopant dissolves or is shallow.", "The remaining notes are on the crystal's structure and ground state.", "The gap in r²SCAN is typically 20 to 30% too narrow, by our tests."], "caution": "Some of these results are doubtful; see the notes after them.", "values": {"host_band_gap_eV": 4.8, "p_type_limit_above_valence_band_eV": 0.15, "n_type_limit_below_conduction_band_eV": -0.43, "growth_for_these_limits": "the best for each doping", "are_only_lower_bounds": true}, "structure": {"cell": {"a": 5.16}, "sites": [["Sr", "4a", 0, 0, 0], ["O", "4b", 0.5, 0.5, 0.5]], "relaxed_in": "r²SCAN", "starting_structure": "a measured one from the Crystallography Open Database"}, "ground_state": {"method": "r²SCAN", "program": "our DFT code", "energy_above_hull_meV_per_atom": 0, "magnetic_order": "none"}, "notes_on_the_results": {"notes": ["Aligned by the mean electrostatic potential, HSE06's valence-band top lies 0.74 eV below r²SCAN's, and its conduction-band bottom 0.31 eV above r²SCAN's, whose gap is 3.75 eV with the supercell's settings. The chemical potentials are bounded by the crystal's competing phases, calculated in our DFT code with r²SCAN at 0 K, and by O₂ at 1000 K and 1 bar, with free energies from CODATA and the NIST-JANAF tables. Any lower form of its own formula is ignored.", "p-type limit: 0.15 eV, counted from the valence-band top into the gap. With the Fermi level there, the O vacancy (2+) costs nothing. This is in the growth that favours p-type doping most, with chemical potentials, counted from the elements at 0 K, of −4.85 eV for Sr and −1.10 eV for O, in equilibrium with O₂ gas at 1000 K and 1 bar.", "In that growth, with the Fermi level at the valence-band top, the formation energies, in the order in which the donors would pin it, are −0.30 eV for the O vacancy (2+), 4.30 eV for Sr on O (4+), 3.74 eV for interstitial Sr (2+), 1.90 eV for the O vacancy (+, spin 1/2), 6.17 eV for Sr on O (3+, spin 1/2), 9.20 eV for Sr on O (2+) and 13.32 eV for Sr on O (+, spin 1/2). Around the O vacancy (2+), its 6 nearest Sr (at first 2.58 Å away) move about 0.2 Å outwards.", "n-type limit: −0.43 eV, counted from the conduction-band bottom into the gap, and so inside the band. Only with the Fermi level there would the Sr vacancy (2−) cost nothing. In a gap this wide, the error in that edge leaves it open whether n-type doping is hindered. This is in the growth that favours n-type doping most, with chemical potentials, counted from the elements at 0 K, of 0.00 eV for Sr and −5.95 eV for O, in equilibrium with elemental Sr.", "In that growth, with the Fermi level at the conduction-band bottom, the formation energies, in the order in which the acceptors would pin it, are 0.85 eV for the Sr vacancy (2−), 5.62 eV for O on Sr (4−), 3.15 eV for interstitial O (2−), 6.17 eV for O on Sr (3−, spin 1/2), 9.30 eV for Sr on O (3−, spin 1/2), 6.91 eV for O on Sr (2−), 8.67 eV for Sr on O (2−), 5.16 eV for interstitial O (−, spin 1/2), 5.17 eV for the Sr vacancy (−, spin 1/2), 8.94 eV for Sr on O (−, spin 1/2) and 10.28 eV for O on Sr (−, spin 1/2). Where a defect costs more at a greater charge, by these energies it never takes that charge with the Fermi level in the gap. Around the Sr vacancy (2−), its 6 nearest O (at first 2.58 Å away) move about 0.2 Å outwards.", "HSE06 often falls short in a gap this wide. DD-RSH-CAM, a hybrid whose exact exchange follows the crystal's screening in r²SCAN, puts the band edges 6.4 eV apart, by our DFT code and without spin–orbit coupling. In oxides that is often 0.5 eV or more too wide. With its edges in place of HSE06's, the same defects would give a p-type limit of 1.22 eV and an n-type limit of 0.09 eV. In our tests on four oxides and nitrides, published n-type limits lay within about 0.2 eV of DD-RSH-CAM's, and three p-type ones between the two hybrids'.", "O on Sr (2+) and O on Sr (+) are left out, since each doesn't hold that charge here, and takes electrons from the valence band or from distant atoms. Sr on O (4−) is left out, since it doesn't hold that charge here, and gives electrons to the conduction band or to distant atoms. Whether a defect holds a charge was tested only in PBEsol or r²SCAN, so a state that is left out might be held with the Fermi level between r²SCAN's band edge and HSE06's. Both limits lie beyond r²SCAN's own band edges, so such a state could pin the Fermi level sooner. A hole or an electron in a wide orbital that is made of a band's own states is taken to move with that band's edge from r²SCAN to HSE06. The formation energies above include that change, which is 0.74 eV for the Sr vacancy (−, spin 1/2).", "A self-trapped hole in the perfect crystal, which isn't counted here, costs nothing with the Fermi level 0.36 eV above the valence-band top, so by this method it pins the Fermi level there first.", "The remaining notes are on the crystal's structure and ground state.", "Learned potentials relaxed some other structures of this formula and put them higher, and DFT didn't calculate them, so one may still be lower."]}, "run_times": {"this_property": ["Our DFT code, r²SCAN single point (2 atoms, 7×7×7 k-mesh): 2 s on 4 vCPUs (AMD EPYC).", "Our DFT code, HSE06 single point with band energies (2 atoms, 5×5×5 k-mesh, bands at 2 k-points): 4 s on 16 vCPUs (AMD EPYC).", "Our DFT code, r²SCAN single point with band energies (2 atoms, 8×8×8 k-mesh, bands at 4 k-points): 2 s on 4 vCPUs (AMD EPYC).", "Our DFT code, r²SCAN DFPT Γ-point phonons, permittivity and Born charges with their ground state (2 atoms, 7×7×7 k-mesh, 7×7×7 k-mesh for the density and further k-points of its own for the field's response): 7 s on 4 vCPUs (AMD EPYC).", "pydefect, finite-size charge corrections, 48 runs: 2 to 4 s each on 4 vCPUs, summing to 1.9 min.", "Our DFT code, r²SCAN DFPT permittivity and Born charges with their ground state (2 atoms, 7×7×7 k-mesh, 7×7×7 k-mesh for the density and further k-points of its own for the field's response): 2 s on 4 vCPUs (AMD EPYC).", "Our DFT code, RPA@r²SCAN dielectric matrix at one q-point with its ground state (2 atoms, 16 k-points, 308 empty bands, 150 eV screening cutoff): 1 s on 4 vCPUs (AMD EPYC).", "Our DFT code, DD-RSH-CAM single point (2 atoms, 5×5×5 k-mesh): 3 s on 16 vCPUs (AMD EPYC).", "Our DFT code, DD-RSH-CAM's screened stand-in single point with band energies (2 atoms, 5×5×5 k-mesh, bands at 2 k-points): 4 s on 16 vCPUs (AMD EPYC).", "Its runs, timed or not, include those on the perfect crystal, and any on an element, but not those behind its hull of competing phases."]}}